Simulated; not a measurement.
{"formula": "SiC", "space_group": "P6_3mc", "property": "point defect", "of": {"defect": "Ga on C's site", "site": ["C", "2b", "1/3", "2/3", 0.4381]}, "method": {"name": "r²SCAN supercell at one k-point, searched from several starting structures in PBEsol, corrected for its size, and set against HSE06's band edges, with the energies of the states that are stable or nearly so from a larger supercell of 184 atoms", "program": "VASP 6.6.1, with our DFT code for the band edges and the permittivity, and pydefect 0.10.1 for the correction", "known_error": "This sort of defect wasn't checked systematically, but donors' levels deeper than 0.1 eV were 0.4 eV from measured ones on average, and anion vacancies' 0.6 eV; formation energies were 0.5 eV off for Schottky and Frenkel pairs, nearly all in halides, and a like calculation of neutral oxygen vacancies was 0.8 eV off; those tests had no larger supercell."}, "notes": ["The remaining notes are on the crystal's structure and ground state.", "A crystal with this formula and space group has been made, but this one began from another, predicted structure, and needn't have the same arrangement of atoms.", "The gap in r²SCAN is typically 20 to 30% too narrow, by our tests."], "caution": "Some of these results are doubtful; see the notes after them.", "values": {"host_band_gap_eV": 3.14, "stable_charges": [3, 2, 1, 0, -1], "further_charges_may_be_stable": true, "transition_levels": [{"charges": "+3/+2", "above_valence_band_eV": 0.13, "below_conduction_band_eV": 3.01}, {"charges": "+2/+1", "above_valence_band_eV": 0.73, "below_conduction_band_eV": 2.42}, {"charges": "+1/0", "above_valence_band_eV": 1.32, "below_conduction_band_eV": 1.82}, {"charges": "0/-1", "above_valence_band_eV": 1.81, "below_conduction_band_eV": 1.33}], "formation_energy_with_fermi_level_at_valence_band_top_eV": {"+3": 3.85, "+2": 3.97, "+1": 4.7, "0": 6.02, "-1": 7.83}, "formation_energy_with_fermi_level_in_mid_gap_eV": 6.02, "growth_for_these_energies": {"favours_the_defect": "most", "chemical_potentials_from_elements_at_0_K_eV": {"Ga": 0.0, "C": -0.6}, "in_equilibrium_with": ["elemental Ga", "elemental Si"]}, "unpaired_electrons": {"+3": 2, "+2": null, "+1": null, "0": 1, "-1": 0}, "capture_of_a_carrier": {"charge_before": -1, "captures": "hole", "zero_phonon_line_eV": 1.81, "relaxation_energy_eV": 0.34, "mean_phonon_energy_meV": 81, "huang_rhys_factor": 4.2, "classical_barrier_to_nonradiative_capture_eV": 1.6, "emission_peak_if_radiative_eV": 1.47, "emission_width_at_300_K_eV": 0.41}}, "measured": ["Measured on SiC (4H, P63mc): defect level above the valence band 267 meV (single crystal, for Ga, acceptor, cubic and hexagonal sites alike, photoluminescence).", "Measured on SiC (4H, P63mc): defect level above the valence band 290 meV (for Ga, acceptor, Hall effect).", "Measured on SiC (4H, P63mc): defect level above the valence band 0.3 eV (for Ga, acceptor).", "Measured on SiC (4H, P63mc): defect level above the valence band 290 meV, or 0.29 eV (for Ga, shallow acceptor).", "Measured on SiC (4H, P63mc): defect level above the valence band 250 meV (for Ga, acceptor, photoluminescence)."], "structure": {"cell": {"a": 3.078, "c": 10.076}, "sites": [["Si", "2a", 0, 0, 0], ["Si", "2b", "1/3", "2/3", 0.2501], ["C", "2a", 0, 0, 0.1874], ["C", "2b", "1/3", "2/3", 0.4381]], "relaxed_in": "r²SCAN", "starting_structure": "a calculated one from the Alexandria database"}, "ground_state": {"method": "r²SCAN", "program": "our DFT code", "energy_above_hull_meV_per_atom": 0, "magnetic_order": "none"}, "notes_on_the_results": {"notes": ["Charges from +3 to −1 were calculated, in a supercell of 96 atoms whose images lie 10.1 Å apart. There, at one mean-value k-point, away from Γ, VASP relaxed 46 defect structures with PBEsol, and then, with r²SCAN, the best at each charge that the defect held. A relaxation stops, often at its first step in the second functional, once it is predicted to gain under 4 meV more in the first or 8 meV in the second, and that gain is counted. One that runs out of steps may have up to 50 meV left. The size correction (after Kumagai and Oba) uses a static permittivity of 9.8 to 10.4 by axis. Each of two sites of C had its own search through the charges. The numbers here are for the site C2, on which the defect costs least in r²SCAN, to within 0.05 eV, at a charge of 0.", "Aligned by the mean electrostatic potential, HSE06's valence-band top lies 0.49 eV below r²SCAN's, and its conduction-band bottom 0.04 eV above r²SCAN's, whose gap is 2.61 eV with the supercell's settings. Unless it is said below, a deep level stays put while those edges move, so its depth changes by that edge's shift.", "With r²SCAN, VASP also relaxed the states that are stable or nearly so in a larger supercell, of 184 atoms whose images lie 13.0 Å apart, and corrected them likewise. That changed their energies by −0.09 eV at +3, −0.09 eV at +2, −0.06 eV at +1, +0.03 eV at 0, +0.05 eV at 0 with the hole trapped and −0.03 eV at −1. The results include those changes, while the structures, the relaxation that follows a capture and any other state's energy are the first cell's. Counting from the valence-band top, the first cell alone gave (+3/+2) at 0.13 eV; (+2/+1) at 0.69 eV; (+1/0) at 1.24 eV; (0/−1) at 1.87 eV.", "At a charge of −1, it has 4 Si at 2.14 Å, where C had 4 Si at 1.89 Å. At a charge of 0, with one unpaired electron and 33% of the atoms' spin on one Ga, it has 4 Si at 2.15 to 2.19 Å, where C had 4 Si at 1.89 Å. At a charge of +1, with two unpaired electrons and 34% of the atoms' spin on one Ga, it has 4 Si at 2.16 to 2.23 Å, where C had 4 Si at 1.89 Å. At a charge of +2, with three unpaired electrons and 35% of the atoms' spin on one Ga, it has 4 Si at 2.25 Å, where C had 4 Si at 1.89 Å. At a charge of +3, with two unpaired electrons and 36% of the atoms' spin on one Ga, it has 4 Si at 2.23 to 2.31 Å, where C had 4 Si at 1.89 Å.", "At a charge of −1 the defect can capture a hole from the valence-band top, which frees 1.81 eV. The atoms then move, by 0.9 amu^½ Å in mass-weighted distance, and give 0.34 eV to phonons, so the emission peaks at 1.47 eV. Of that relaxation, 0.10 eV is the correction for the cell's size, mostly for the ions' polarisation beyond it. The motion and its forces are only those within the cell. By the forces that set off that motion, the phonons' mean energy is 81 meV, and so the Huang–Rhys factor is 4.2. That makes the band 0.39 eV wide at half its height in the cold, and 0.41 eV at 300 K. The two states' parabolas cross 1.6 eV up, which is the classical barrier to capture without light. Any error in HSE06's gap passes into these energies. Stiff modes rule the phonons' mean energy, so the Huang–Rhys factor is a lower bound. In our tests in GaN, this method's emission peaks were 0.15 to 0.9 eV too low.", "The spin isn't settled, since in the first supercell, with one unpaired electron the charge of +2 lies only about 0.06 eV higher than with three; and with no unpaired electrons the charge of +1 lies only about 0.07 eV higher than with two. That near the valence-band top, and at so high a charge, (+3/+2) may not lie in the gap at all, given the error of the correction for the cell's size.", "The levels on the other site are only for information, and are from r²SCAN's energies in the first supercell, counted from HSE06's valence-band top. On C1 it costs 0.03 eV more in mid-gap, and has (+3/+2) at 0.15 eV; (+2/+1) at 0.74 eV; (+1/0) at 1.26 eV; (0/−1) at 1.84 eV.", "The supercell's shape and volume were held, and the strain around this Ga reaches its images, so the formation energies may be too high or too low.", "The size correction reaches 1.8 eV in the first supercell, so the energy at a charge of +3 is less sure. The level (+3/+2) lies inside r²SCAN's own valence band, and would leave the gap if it moved with that edge to HSE06's. No charge more positive than +3 was calculated, though it may reach one, so a level may be missing, and the formation energy too high. Each charge's spin was chosen at a k-point that splits degenerate levels, and in PBEsol unless another came close there, so a higher one may be the true one. Only the nearest neighbours are listed, so longer bonds may be left out. An element's sites are numbered in the order in which the structure lists them. HSE06 often makes so wide a gap too narrow, by a few tenths of an eV or, in the widest, by over 2 eV, so levels may lie further from one edge or both than is given, and one just inside the true gap may be missed. The edges' error also passes into the formation energies of charged states, and of those with a shallow or localised carrier.", "The functionals r²SCAN and HSE06 agree that this defect can turn positive (a donor level) or negative (an acceptor level), but not on its charges: in r²SCAN it is stable at a charge of +3, +2, +1, 0 and −1; in HSE06 at +2, +1, 0 and −1. A level counts here however deep it is, and needn't dope the crystal. Further charges may be stable in r²SCAN. Of the levels that can be compared, (0/−1) differs most: r²SCAN and HSE06 put it 58% and 53% of the way up their gaps, and differ by 5% of the gap. These results aren't independent: the hybrid starts from r²SCAN's structures and spins and tries no other charge, and r²SCAN takes HSE06's band edges. The defect wasn't calculated in DD-RSH-CAM.", "Across a series of dopants on C's site in this crystal, r²SCAN, HSE06 and DD-RSH-CAM mostly agree on the trend of the levels that all three give as values. Among 26 dopants, 612 pairs of those levels have the same charges and lie at least 5% of the gap apart in some functional, and all three put 551 of these pairs in the same order. That leaves out any level that one of them doesn't settle, on which they may agree less. On whether a dopant can turn positive, negative, both or neither anywhere in the gap, they agree for 20 of the 24 whose stable charges all three give."]}, "run_times": {"this_property": ["Our DFT code, r²SCAN single point (8 atoms, 192 k-points): 10 s on 4 vCPUs (Intel Xeon).", "Our DFT code, HSE06 single point with band energies (8 atoms, 192 k-points, bands at 2 k-points): 10 s on 16 vCPUs (Intel Xeon).", "Our DFT code, r²SCAN single point with band energies (8 atoms, 300 k-points, bands at 4 k-points): 7 s on 4 vCPUs (Intel Xeon).", "Our DFT code, r²SCAN DFPT Γ-point phonons, permittivity and Born charges with their ground state (8 atoms, 192 k-points, further k-points of its own for the field's response): 13 s on 16 vCPUs (Intel Xeon).", "pydefect, finite-size charge corrections, 71 runs: 2 to 7 s each on 4 vCPUs (AMD EPYC), summing to 3.4 min.", "Its runs, timed or not, include those on the perfect crystal, and any on an element, but not those behind its hull of competing phases."]}}